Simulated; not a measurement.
{"formula": "Hf2PdGa", "space_group": "P4/mmm", "property": "orbital make-up of the electronic states", "method": {"name": "r²SCAN, with Löwdin's projections of the states", "program": "our DFT code", "known_error": "In our tests on 61 crystals, our DFT code and VASP agreed within 0.05 eV on a centre and 1 point on a share nine times in ten, but another choice of orbitals often changes a share by 10 to 60% of itself, and typically moves a centre by 0.1 eV, or by 0.3 for an early metal's d and 0.7 for a metal's p."}, "notes": ["Our DFT code projects the states on free atoms' orbitals, made orthogonal by Löwdin's method, and our own script averages over energy, so counts and shares are approximate.", "A shell's centre is the mean energy of the middle 80% of its filled states, over all its element's atoms, and its marks are the means around their 10% and 90% points. Its count includes its share of the bonds, so a formally empty shell has one too.", "Energies are from the Fermi level, and states are counted down to −12 eV, or −17 for Hf 5d, Ga 4s and Ga 4p. A shell may have gaps between its marks, so its centre is a mean and needn't be a level. Weight in a distant band can pull a mark far out, and the centre too.", "Densities of states are of both spins, and are converged to about 5%, except beside narrow peaks and in dips. Those at the Fermi level are averaged over about 0.1 eV, so beside a steep edge they take in its tail.", "The rest of the states lies in shells that aren't named, such as most elements' outer s, or in no orbital, as between the atoms. Most metals' empty p shells aren't projected on, so their neighbours' counts and shares take in part of that weight.", "These states are calculated without spin–orbit coupling, which would split Hf 5d."], "values": {"filled_shells": {"Hf 5d": {"electrons_per_atom": 3.0, "centre_eV": -2.22, "lower_mark_eV": -5.4, "upper_mark_eV": -0.3}, "Pd 4d": {"electrons_per_atom": 9.2, "centre_eV": -3.76, "lower_mark_eV": -4.8, "upper_mark_eV": -2.1}, "Ga 4s": {"electrons_per_atom": 1.1, "centre_eV": -6.9, "lower_mark_eV": -9.3, "upper_mark_eV": -3.2}, "Ga 4p": {"electrons_per_atom": 2.3, "centre_eV": -3.1, "lower_mark_eV": -7.2, "upper_mark_eV": -1.0}}, "states_at_the_fermi_level_per_eV_per_atom": 0.62, "mean_states_per_eV_per_atom_in_ranges_from_the_fermi_level": {"−1.5 to 0 eV": 0.65, "−0.3 to 0 eV": 0.87, "0 to 0.3 eV": 0.52, "0 to 1.5 eV": 0.65}, "shares_at_the_fermi_level_percent": {"Hf 5d": 74, "Pd 4d": 13, "Ga 4p": 5, "Ga 4s": 1, "the rest": 8}, "states_at_the_fermi_level_per_eV_per_atom_of_its_element": {"Hf 5d": 0.92, "Pd 4d": 0.31, "Ga 4s": 0.013, "Ga 4p": 0.12}}, "structure": {"cell": {"a": 3.039, "c": 7.739}, "sites": [["Hf", "2g", 0, 0, 0.2478], ["Pd", "1c", 0.5, 0.5, 0], ["Ga", "1d", 0.5, 0.5, 0.5]], "relaxed_in": "r²SCAN", "starting_structure": "a calculated one from the Alexandria database"}, "ground_state": {"method": "r²SCAN", "program": "our DFT code", "energy_above_hull_meV_per_atom": 127, "magnetic_order": "none"}, "notes_on_the_results": {"notes": ["Within 1.5 eV of the Fermi level the density of states, per eV and atom and averaged over about 0.1 eV, is highest (0.97) at −0.20 eV. Within 1.5 eV of the Fermi level it is lowest (0.39) at −1.35 eV."]}, "run_times": {"this_property": ["Our DFT code, r²SCAN single point with density of states (4 atoms, 720 k-points, 4,356-point k-mesh for the density of states): 42 s on 4 vCPUs (Intel Xeon)."]}}